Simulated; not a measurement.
{"material": "amorphous SiO₂/largely crystalline HfO₂ with an oxide layer of 75% Rb and 25% Mg", "family": "dipole layers between amorphous silica and largely crystalline hafnia", "design": {"dopant": "Rb", "codopant": "Mg", "share": 25}, "added_cations_1e14_per_cm2": {"Mg": 1.81, "Rb": 5.44}, "method": "Learned potentials made this structure. NEP89 quenched the two films, and PET-MAD relaxed them, and then, with every mass set to 25 u, melted the middle of the stack at 5000 K, held it at 3200 K for 4.5 ps, cooled it to 1400 K in 9 ps and then to 100 K, and relaxed it. r²SCAN at 500 eV (PAW, Γ point, dipole correction) then relaxed it for up to 12 steps, towards 0.12 eV/Å. Atoms tagged 0 stayed where the potentials put them, and those tagged 2 moved as one body. The undoped stacks' and crystalline oxides' values were calculated beforehand in the DFT code, with the same PAW files. A threshold shift is the vacuum step of a blank, which is the same stack with a layer of HfO₂, less this stack's.", "check_against_measurements": "This method missed its check: for six elements, differences between mean shifts were 0.32 V off, where 0.25 was allowed and predicting no change gives 0.44. That supports a large change's direction, and not its size. The other quantities are unchecked. No measured shift was compared for Rb.", "limits": "There is no silicon channel, gate metal or fixed charge, and the layer was put at the interface by hand. The potentials have no explicit long-range electrostatics. PET-MAD's energies favour large dipoles more than r²SCAN's do, so it probably exaggerates differences between layers. The slab's free faces can set its gap. The melt's height is fixed by an assumed volume for each oxide, which the added thickness mostly repeats.", "note": "This is one small glass. Its step scatters from glass to glass by 0.6 to 1.2 V, depending on the layer, so only the mean of many is a prediction. A state's shares are as the DFT code divides it among the atoms, and another division would give other shares.", "zero_of_the_shifts": "The blank only adds HfO₂ to HfO₂, which should shift nothing, yet its vacuum step lies 0.26 ± 0.05 V from that of the stack with no layer, for an unknown cause. So the zero of these shifts is unsure by about that much, and those from the blank were mostly more negative than the measured ones.", "threshold_shift_of_all_cells_V": {"mean": -1.719, "standard_error": 0.12, "cells": 122, "mean_from_the_stack_with_no_layer": -1.463}, "r2SCAN": {"vacuum_step_hafnia_less_silica_eV": -0.687, "slab_gap_eV": 3.711, "highest_filled_state_shares": {"O": 0.94, "Si": 0.03, "Hf": 0.01, "Rb": 0.01, "Mg": 0.01}, "lowest_empty_state_shares": {"O": 0.39, "Si": 0.0, "Hf": 0.61, "Rb": 0.0, "Mg": 0.0}, "threshold_shift_V": -0.459, "largest_force_left_eV_per_angstrom": 0.087, "dopants": {"Mg": {"effective_coordination_number": 4.04, "oxygen_bond_angstrom": 2.026, "share_of_its_oxygens_on_Si": 0.67, "share_of_its_oxygens_on_Hf": 0.44}, "Rb": {"effective_coordination_number": 5.1, "oxygen_bond_angstrom": 2.907, "share_of_its_oxygens_on_Si": 0.8, "share_of_its_oxygens_on_Hf": 0.4}}, "Si_O_Si_bridges": 41, "oxygens_on_one_Si": 14, "O_O_bonds": 0}, "structure_from_the_learned_potentials": {"cell_angstrom": [10.5, 10.5, 29.0], "elements": "O O O O O O O O O Si O O Si Si O Si Si Si O O O O O O O Si O O O O O Si O O O O O O O O O O Si Si Si O Si O O O Si O O O Si Si O O Si Si Si O Si O Si Si O O Si O Si Si O Hf O O Hf Hf Hf O O Hf Hf O O O O Hf O O O O Hf Hf Hf Hf Hf O O O O Hf Hf O O O Hf O Hf O O O Hf Hf O O Hf O O Hf O Hf O O O Hf Hf O O O O O O Hf O O O O O O O O O O Rb Rb O O Rb Mg Rb O Rb O Mg O Rb", "tags": "0110111011010100010100100010011100100001110011011111110100010000010011112111221212211112112211111122211222221222112122222212122111112212221211111111111111111", "positions_angstrom": [[2.528, 2.356, 7.75], [5.436, 8.825, 10.482], [8.68, 10.283, 10.569], [9.384, 2.866, 5.478], [1.398, 1.909, 12.676], [0.534, 4.074, 11.525], [6.978, 0.933, 12.157], [5.701, 1.542, 8.136], [4.99, 1.936, 10.764], [1.584, 7.778, 9.935], [9.777, 0.232, 5.747], [1.363, 6.335, 10.658], [1.121, 2.605, 8.524], [8.141, 1.222, 11.062], [4.651, 5.591, 5.208], [5.046, 5.304, 8.362], [5.757, 1.38, 6.523], [9.135, 9.056, 9.64], [10.267, 6.33, 7.563], [7.449, 2.168, 9.912], [6.161, 8.542, 7.865], [0.676, 4.146, 8.368], [7.225, 8.984, 16.658], [8.3, 8.687, 6.196], [2.06, 7.514, 8.348], [2.782, 2.344, 6.132], [4.182, 7.891, 12.78], [6.246, 7.569, 5.422], [6.214, 5.723, 7.33], [7.835, 7.987, 9.699], [0.084, 8.45, 10.085], [10.455, 5.544, 11.15], [2.756, 3.814, 5.444], [6.211, 10.37, 6.048], [9.287, 9.363, 14.886], [10.495, 1.789, 7.683], [9.468, 9.701, 8.202], [2.093, 6.323, 6.039], [4.251, 1.66, 5.91], [2.756, 8.675, 10.654], [1.112, 2.061, 10.026], [6.648, 8.696, 14.197], [6.706, 8.83, 6.368], [8.045, 3.649, 6.064], [4.154, 8.871, 11.526], [5.084, 2.2, 13.479], [3.29, 5.213, 6.026], [9.652, 7.645, 17.733], [9.402, 2.033, 11.652], [5.288, 6.552, 9.428], [2.528, 2.712, 16.26], [5.471, 3.971, 9.218], [4.46, 10.344, 12.328], [9.747, 6.198, 12.377], [1.117, 7.121, 7.077], [5.366, 1.258, 12.241], [1.428, 1.684, 5.483], [7.371, 4.934, 5.236], [9.78, 4.975, 8.329], [0.51, 2.438, 11.521], [6.162, 5.963, 5.725], [6.855, 2.518, 6.088], [9.676, 9.382, 6.631], [8.59, 4.231, 7.504], [10.389, 1.69, 6.051], [6.198, 7.954, 9.351], [3.717, 4.89, 7.557], [0.492, 8.458, 6.386], [7.908, 8.674, 15.204], [9.414, 5.347, 9.855], [5.893, 2.413, 9.485], [9.051, 6.467, 16.747], [3.575, 9.11, 23.792], [3.663, 4.26, 18.466], [1.703, 0.154, 18.016], [3.38, 1.474, 15.767], [1.826, 2.71, 23.362], [1.827, 7.959, 23.36], [0.301, 3.818, 17.672], [7.078, 6.67, 23.728], [5.14, 2.89, 18.01], [3.575, 5.295, 22.261], [5.326, 7.958, 23.36], [3.744, 9.022, 15.878], [8.903, 3.039, 17.798], [5.255, 0.294, 18.034], [7.145, 5.519, 20.196], [0.08, 0.045, 22.261], [0.198, 0.246, 20.148], [8.063, 5.776, 17.858], [0.074, 3.86, 23.785], [5.325, 9.425, 21.972], [1.928, 1.518, 19.648], [5.272, 1.631, 19.632], [5.54, 6.736, 19.67], [0.164, 9.386, 18.598], [6.969, 3.93, 17.831], [10.494, 8.031, 20.05], [0.077, 6.671, 23.728], [3.577, 1.42, 23.734], [1.827, 4.174, 21.97], [6.838, 9.567, 18.447], [3.546, 9.576, 17.697], [8.828, 9.429, 21.968], [1.828, 1.448, 21.78], [8.829, 6.7, 21.774], [8.826, 2.708, 23.355], [0.077, 9.112, 23.786], [8.878, 1.671, 19.53], [7.073, 3.858, 23.781], [5.323, 1.446, 21.774], [7.077, 1.419, 23.725], [8.836, 6.715, 19.672], [1.627, 6.667, 19.644], [5.326, 6.697, 21.776], [8.869, 10.493, 18.344], [5.324, 2.709, 23.355], [8.826, 4.177, 21.967], [8.832, 1.449, 21.772], [0.076, 5.294, 22.26], [1.829, 6.696, 21.777], [7.076, 0.042, 22.259], [0.203, 2.692, 19.476], [3.576, 3.861, 23.788], [2.046, 8.197, 18.415], [7.075, 5.294, 22.26], [3.576, 0.043, 22.266], [10.455, 5.477, 20.051], [4.949, 8.314, 18.582], [3.569, 2.915, 20.011], [3.588, 5.83, 20.041], [3.568, 0.282, 20.075], [1.829, 9.423, 21.968], [8.828, 7.961, 23.356], [6.966, 0.293, 20.134], [3.576, 6.669, 23.732], [0.076, 1.419, 23.732], [5.324, 4.175, 21.966], [7.26, 8.012, 19.656], [7.077, 9.11, 23.785], [7.112, 2.699, 19.554], [2.247, 2.715, 17.92], [5.364, 5.416, 18.167], [10.15, 5.344, 16.415], [9.053, 3.436, 14.33], [7.204, 6.82, 12.342], [0.946, 2.956, 15.916], [8.294, 6.988, 15.421], [0.716, 7.274, 14.312], [5.04, 2.635, 15.433], [3.317, 3.998, 12.055], [1.799, 5.218, 18.225], [5.229, 6.39, 15.625], [6.667, 3.628, 15.952], [4.785, 9.174, 14.213], [3.513, 4.026, 16.169], [1.081, 0.244, 14.643]]}, "structure_after_r2SCAN": {"cell_angstrom": [10.5, 10.5, 29.0], "elements": "O O O O O O O O O Si O O Si Si O Si Si Si O O O O O O O Si O O O O O Si O O O O O O O O O O Si Si Si O Si O O O Si O O O Si Si O O Si Si Si O Si O Si Si O O Si O Si Si O Hf O O Hf Hf Hf O O Hf Hf O O O O Hf O O O O Hf Hf Hf Hf Hf O O O O Hf Hf O O O Hf O Hf O O O Hf Hf O O Hf O O Hf O Hf O O O Hf Hf O O O O O O Hf O O O O O O O O O O Rb Rb O O Rb Mg Rb O Rb O Mg O Rb", "tags": "0110111011010100010100100010011100100001110011011111110100010000010011112111221212211112112211111122211222221222112122222212122111112212221211111111111111111", "positions_angstrom": [[2.528, 2.356, 7.75], [5.403, 8.845, 10.424], [8.672, 10.282, 10.548], [9.384, 2.866, 5.478], [1.44, 1.92, 12.64], [0.559, 4.059, 11.467], [6.97, 0.927, 12.123], [5.701, 1.542, 8.136], [4.976, 1.917, 10.735], [1.565, 7.778, 9.923], [9.777, 0.232, 5.747], [1.362, 6.332, 10.64], [1.121, 2.605, 8.524], [8.143, 1.219, 11.043], [4.651, 5.591, 5.208], [5.046, 5.304, 8.362], [5.757, 1.38, 6.523], [9.122, 9.048, 9.635], [10.267, 6.33, 7.563], [7.45, 2.184, 9.91], [6.161, 8.542, 7.865], [0.676, 4.146, 8.368], [7.14, 8.805, 16.393], [8.3, 8.687, 6.196], [2.06, 7.514, 8.348], [2.782, 2.344, 6.132], [4.128, 7.818, 12.673], [6.246, 7.569, 5.422], [6.214, 5.723, 7.33], [7.829, 7.978, 9.695], [0.062, 8.43, 10.075], [10.468, 5.529, 11.136], [2.756, 3.814, 5.444], [6.211, 10.37, 6.048], [9.274, 9.18, 14.69], [10.495, 1.789, 7.683], [9.468, 9.701, 8.202], [2.093, 6.323, 6.039], [4.251, 1.66, 5.91], [2.715, 8.713, 10.614], [1.112, 2.026, 10.005], [6.632, 8.586, 13.921], [6.706, 8.83, 6.368], [8.045, 3.649, 6.064], [4.127, 8.851, 11.467], [5.066, 2.151, 13.438], [3.29, 5.213, 6.026], [9.582, 7.487, 17.442], [9.421, 2.014, 11.627], [5.291, 6.548, 9.426], [2.402, 2.546, 16.0], [5.484, 3.971, 9.21], [4.45, 10.306, 12.28], [9.765, 6.166, 12.373], [1.117, 7.121, 7.077], [5.352, 1.222, 12.198], [1.428, 1.684, 5.483], [7.371, 4.934, 5.236], [9.78, 4.975, 8.329], [0.529, 2.426, 11.494], [6.162, 5.963, 5.725], [6.855, 2.518, 6.088], [9.676, 9.382, 6.631], [8.59, 4.231, 7.504], [10.389, 1.69, 6.051], [6.197, 7.952, 9.346], [3.717, 4.89, 7.557], [0.492, 8.458, 6.386], [7.872, 8.516, 14.952], [9.409, 5.343, 9.852], [5.892, 2.414, 9.481], [8.957, 6.31, 16.477], [3.474, 8.919, 23.508], [3.558, 4.09, 18.203], [1.592, -0.017, 17.746], [3.282, 1.311, 15.558], [1.724, 2.518, 23.078], [1.725, 7.767, 23.076], [0.196, 3.66, 17.443], [6.976, 6.478, 23.445], [5.05, 2.718, 17.714], [3.474, 5.103, 21.978], [5.225, 7.766, 23.077], [3.665, 8.849, 15.688], [8.793, 2.893, 17.58], [5.18, 0.129, 17.754], [7.046, 5.322, 19.894], [-0.022, -0.147, 21.977], [0.094, 0.063, 19.875], [7.952, 5.652, 17.587], [-0.028, 3.668, 23.502], [5.223, 9.233, 21.688], [1.818, 1.338, 19.371], [5.178, 1.452, 19.353], [5.443, 6.567, 19.407], [0.063, 9.213, 18.33], [6.881, 3.811, 17.64], [10.394, 7.846, 19.778], [-0.025, 6.479, 23.444], [3.476, 1.228, 23.45], [1.725, 3.982, 21.686], [6.745, 9.382, 18.182], [3.449, 9.417, 17.498], [8.727, 9.237, 21.684], [1.727, 1.256, 21.496], [8.728, 6.508, 21.49], [8.724, 2.516, 23.071], [-0.024, 8.92, 23.502], [8.769, 1.492, 19.265], [6.972, 3.667, 23.498], [5.221, 1.254, 21.49], [6.976, 1.227, 23.441], [8.744, 6.544, 19.396], [1.527, 6.49, 19.373], [5.224, 6.505, 21.493], [8.764, 10.315, 18.085], [5.223, 2.517, 23.072], [8.724, 3.985, 21.683], [8.73, 1.257, 21.488], [-0.026, 5.102, 21.976], [1.727, 6.504, 21.493], [6.975, -0.149, 21.976], [0.105, 2.507, 19.227], [3.475, 3.67, 23.504], [1.962, 8.03, 18.183], [6.974, 5.102, 21.976], [3.475, -0.148, 21.982], [10.346, 5.28, 19.743], [4.861, 8.151, 18.341], [3.474, 2.726, 19.732], [3.485, 5.645, 19.769], [3.462, 0.079, 19.768], [1.728, 9.231, 21.684], [8.726, 7.769, 23.073], [6.872, 0.111, 19.856], [3.474, 6.477, 23.448], [-0.025, 1.228, 23.448], [5.222, 3.984, 21.682], [7.166, 7.829, 19.383], [6.975, 8.918, 23.501], [6.993, 2.521, 19.319], [2.137, 2.554, 17.663], [5.25, 5.257, 17.905], [10.049, 5.174, 16.177], [8.922, 3.35, 14.186], [7.17, 6.529, 12.225], [0.82, 2.789, 15.675], [8.2, 6.818, 15.147], [0.816, 7.139, 14.302], [4.977, 2.498, 15.4], [3.266, 4.008, 12.349], [1.707, 5.054, 17.958], [5.176, 6.264, 15.403], [6.594, 3.586, 15.755], [4.777, 9.082, 14.098], [3.382, 3.873, 15.919], [1.047, 0.045, 14.365]]}, "run_times": ["melt and quench of 2 cells with the learned potential PET-MAD, 64 runs (157 atoms): 2,213 to 6,063 s each on 4 vCPUs (AMD EPYC, Intel Xeon).", "r²SCAN relaxation, 122 runs (157 atoms): 121 to 1,077 s each on 16 vCPUs (AMD EPYC, Intel Xeon).", "HSE06 single point, 4 runs (157 atoms): 434 to 821 s each on 16 vCPUs (AMD EPYC, Intel Xeon)."]}